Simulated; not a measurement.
{"material": "amorphous Zr₀.₉Ga₀.₁O₁.₉₅ on Si", "family": "amorphous insulators on silicon, germanium and other cubic channels", "design": {"channel": "Si", "host": "Zr", "guest": "Ga", "share": 0.1, "nitrogen": 0}, "what": "one cell of amorphous Zr₀.₉Ga₀.₁O₁.₉₅", "formula": "Ga4Zr31O68", "method": "Quenched from the melt with the learned potential PET-MAD, which also gave the vibrations, and relaxed with its cell in r²SCAN (our DFT code). The gap with vibrations is from one snapshot, so its difference from the gap at rest is noisy. A gap is at Γ. It passes over one filled level for every 20 anions, and up to as many empty ones that are spread over fewer than ten atoms. The optical permittivity is from r²SCAN in VASP.", "check_against_measurements": {"summary": "This method failed its check, against internal photoemission from one group on 12 channels and photoemission from seven groups on silicon. Between channels, a change in the insulator's conduction edge over the channel's valence edge was 0.68 eV off (root mean square), where 0.5 was allowed and predicting no change gives 0.70. A change of insulator was 0.69 eV off for electrons, against 0.64, and 0.87 for holes, against 0.92. Without silica, both were about twice as far off as predicting no change. Against internal photoemission, the conduction edges of insulators other than silica lay 0.5 eV too low on silicon, on average, and 0.5 eV too high on germanium. Barriers for holes were 0.7 eV too high on average, and Al₂O₃'s and HfO₂'s on silicon 0.9 to 2.3 eV too high. Nine of the alloy channels weren't compared, SiGe among them. The channel's gap, which the barrier for electrons subtracts, is unchecked, as are the density, the permittivity and the bonds.", "properties": {}}, "caveats": ["By our own rule, a cell is partly crystallised if its cations' strongest Bragg peak is over half a perfect crystal's. Glassy ones have 0.15 to 0.4 of it, and some lie between.", "The hybrid's gaps of these glasses can miss those of real films by about 2 eV either way. Silica's is 9.9 eV against a measured 8.9 (Afanas'ev and Stesmans, 2000)."], "quench_ps": 13.8, "partly_crystallised": false, "density_g_cm3": 5.075, "optical_permittivity_zz": 4.406, "gap_ev": {"r2scan": 4.113, "hse06": 5.18, "dielectric_dependent_pbe0": 5.728, "dielectric_dependent_pbe0_with_vibrations": 5.649}, "cations": {"Ga": {"anions_around": 4.5, "median_bond_angstrom": 1.883}, "Zr": {"anions_around": 6.516, "median_bond_angstrom": 2.128}}, "largest_force_left_ev_angstrom": 0.057, "structure_from_learned_potential": {"lattice_angstrom": [[11.11, 0.0, 0.0], [0.0, 11.11, 0.0], [0.0, 0.0, 11.11]], "sites_fractional": [["O", 0.7246, 0.2872, 0.0689], ["Zr", 0.3115, 0.3334, 0.539], ["Zr", 0.4088, 0.7581, 0.4764], ["O", 0.9776, 0.5953, 0.0308], ["Zr", 0.9608, 0.812, 0.4271], ["O", 0.4859, 0.1378, 0.2796], ["O", 0.1702, 0.3595, 0.1442], ["Zr", 0.1478, 0.9866, 0.0783], ["O", 0.421, 0.4028, 0.1542], ["O", 0.357, 0.8042, 0.0702], ["Zr", 0.9643, 0.7532, 0.9442], ["O", 0.9466, 0.3778, 0.0643], ["O", 0.0198, 0.075, 0.1705], ["O", 0.775, 0.7906, 0.4144], ["Zr", 0.6574, 0.6433, 0.4071], ["Zr", 0.6602, 0.9221, 0.5109], ["O", 0.0769, 0.4349, 0.8674], ["O", 0.8703, 0.6281, 0.819], ["Zr", 0.7208, 0.9298, 0.9365], ["O", 0.0816, 0.8179, 0.0737], ["O", 0.2337, 0.1856, 0.2553], ["Zr", 0.4055, 0.0614, 0.6156], ["O", 0.7265, 0.0411, 0.2939], ["O", 0.2176, 0.9215, 0.2428], ["O", 0.0315, 0.1916, 0.4348], ["O", 0.4403, 0.3667, 0.4047], ["O", 0.2747, 0.1417, 0.4846], ["O", 0.2242, 0.2563, 0.6934], ["O", 0.0657, 0.1058, 0.9513], ["O", 0.3297, 0.0567, 0.0867], ["Zr", 0.8878, 0.4524, 0.8945], ["Zr", 0.7639, 0.2681, 0.7298], ["Zr", 0.8473, 0.4306, 0.5021], ["O", 0.2648, 0.5575, 0.9226], ["O", 0.519, 0.5815, 0.0202], ["O", 0.4871, 0.5967, 0.3745], ["O", 0.5652, 0.6841, 0.5779], ["Zr", 0.183, 0.7431, 0.2262], ["O", 0.2488, 0.5898, 0.1481], ["Zr", 0.1927, 0.1189, 0.8127], ["O", 0.6691, 0.688, 0.2168], ["O", 0.7852, 0.0697, 0.0398], ["O", 0.3127, 0.4709, 0.647], ["O", 0.7219, 0.2985, 0.5395], ["O", 0.5016, 0.8995, 0.626], ["Zr", 0.3567, 0.5019, 0.2943], ["Ga", 0.3729, 0.6567, 0.9992], ["O", 0.9595, 0.805, 0.6149], ["O", 0.2144, 0.4137, 0.3903], ["Zr", 0.9139, 0.0707, 0.3306], ["Zr", 0.1234, 0.4927, 0.033], ["O", 0.0563, 0.9649, 0.4339], ["Zr", 0.801, 0.3956, 0.2044], ["Zr", 0.5569, 0.772, 0.7464], ["O", 0.7305, 0.8346, 0.6743], ["Zr", 0.4138, 0.9447, 0.9591], ["O", 0.564, 0.9414, 0.8511], ["O", 0.3574, 0.9344, 0.4541], ["Zr", 0.9237, 0.1898, 0.0381], ["Zr", 0.2331, 0.8182, 0.7497], ["O", 0.299, 0.7302, 0.6138], ["O", 0.2252, 0.9843, 0.6582], ["O", 0.5701, 0.0764, 0.5035], ["O", 0.9029, 0.8973, 0.2694], ["Zr", 0.8907, 0.9797, 0.6863], ["Zr", 0.0899, 0.3084, 0.3048], ["O", 0.3797, 0.0741, 0.7991], ["O", 0.6556, 0.7385, 0.8964], ["Ga", 0.6712, 0.6587, 0.0474], ["O", 0.0323, 0.0902, 0.6845], ["Zr", 0.6356, 0.1442, 0.152], ["Zr", 0.3307, 0.2499, 0.1005], ["O", 0.0469, 0.6954, 0.3296], ["Ga", 0.1223, 0.0787, 0.5375], ["Zr", 0.2766, 0.4075, 0.8091], ["Zr", 0.7246, 0.8636, 0.2255], ["O", 0.3939, 0.7746, 0.8425], ["O", 0.7305, 0.4855, 0.3579], ["O", 0.0945, 0.7444, 0.8236], ["O", 0.8989, 0.2362, 0.2326], ["Zr", 0.5723, 0.3962, 0.9858], ["O", 0.2917, 0.6859, 0.356], ["O", 0.9515, 0.4247, 0.3507], ["Zr", 0.5716, 0.2445, 0.4306], ["O", 0.757, 0.0856, 0.7493], ["O", 0.8322, 0.0045, 0.5099], ["O", 0.7443, 0.5076, 0.0478], ["O", 0.6931, 0.3916, 0.8382], ["Ga", 0.8419, 0.7006, 0.6749], ["O", 0.8032, 0.5989, 0.5489], ["O", 0.5973, 0.951, 0.0932], ["O", 0.5081, 0.2181, 0.0367], ["O", 0.5676, 0.8352, 0.3781], ["O", 0.2267, 0.9465, 0.9038], ["O", 0.4606, 0.2413, 0.5976], ["O", 0.6717, 0.2812, 0.2822], ["Zr", 0.3324, 0.0457, 0.3157], ["O", 0.8876, 0.3955, 0.6772], ["O", 0.4447, 0.3938, 0.8665], ["O", 0.8877, 0.9002, 0.8556], ["O", 0.8863, 0.2634, 0.8692], ["O", 0.7982, 0.8036, 0.0586], ["O", 0.2541, 0.2572, 0.9342]]}, "structure_after_r2scan": {"lattice_angstrom": [[11.382, 0.039, 0.132], [0.039, 11.294, -0.017], [0.132, -0.017, 10.68]], "sites_fractional": [["O", 0.7101, 0.2938, 0.0703], ["Zr", 0.2911, 0.3263, 0.5337], ["Zr", 0.4199, 0.7604, 0.4724], ["O", 0.9785, 0.5962, 0.0261], ["Zr", 0.9635, 0.8091, 0.4013], ["O", 0.4944, 0.136, 0.3052], ["O", 0.1901, 0.3791, 0.1279], ["Zr", 0.1468, 0.9976, 0.0819], ["O", 0.4333, 0.4002, 0.1624], ["O", 0.3617, 0.8037, 0.087], ["Zr", 0.9677, 0.7625, 0.95], ["O", 0.9579, 0.3617, 0.1036], ["O", 0.0466, 0.1314, 0.1755], ["O", 0.7839, 0.7919, 0.3933], ["Zr", 0.6613, 0.6499, 0.4001], ["Zr", 0.6611, 0.9369, 0.4978], ["O", 0.0855, 0.4365, 0.8788], ["O", 0.879, 0.6319, 0.8137], ["Zr", 0.7276, 0.9395, 0.9187], ["O", 0.09, 0.827, 0.0744], ["O", 0.253, 0.2081, 0.2563], ["Zr", 0.4045, 0.0546, 0.6164], ["O", 0.7122, 0.0257, 0.312], ["O", 0.2058, 0.9376, 0.2535], ["O", 0.0355, 0.1915, 0.4242], ["O", 0.4346, 0.3788, 0.4227], ["O", 0.2691, 0.1325, 0.4852], ["O", 0.2091, 0.2494, 0.6982], ["O", 0.037, 0.0704, 0.9417], ["O", 0.3355, 0.057, 0.0998], ["Zr", 0.9054, 0.4675, 0.8908], ["Zr", 0.763, 0.258, 0.7389], ["Zr", 0.8376, 0.4345, 0.5073], ["O", 0.2676, 0.5684, 0.912], ["O", 0.5215, 0.5724, 0.0008], ["O", 0.4926, 0.6054, 0.3581], ["O", 0.569, 0.6771, 0.5748], ["Zr", 0.2134, 0.76, 0.2257], ["O", 0.2705, 0.5994, 0.1461], ["Zr", 0.1796, 0.1022, 0.8099], ["O", 0.6763, 0.691, 0.1958], ["O", 0.781, 0.0711, 0.0392], ["O", 0.2991, 0.4562, 0.6548], ["O", 0.7182, 0.304, 0.5503], ["O", 0.5047, 0.895, 0.6143], ["Zr", 0.3623, 0.4995, 0.2986], ["Ga", 0.3801, 0.6573, 0.9989], ["O", 0.9529, 0.8015, 0.5964], ["O", 0.2069, 0.4098, 0.3828], ["Zr", 0.9058, 0.0761, 0.3418], ["Zr", 0.1377, 0.5213, 0.0407], ["O", 0.0398, 0.9633, 0.4474], ["Zr", 0.7972, 0.3874, 0.2065], ["Zr", 0.5589, 0.7731, 0.74], ["O", 0.7272, 0.8395, 0.6598], ["Zr", 0.4255, 0.9479, 0.9668], ["O", 0.5681, 0.9422, 0.845], ["O", 0.3683, 0.935, 0.4422], ["Zr", 0.92, 0.1849, 0.0366], ["Zr", 0.244, 0.8145, 0.7602], ["O", 0.3263, 0.7277, 0.6272], ["O", 0.2258, 0.9717, 0.6625], ["O", 0.5816, 0.0892, 0.5376], ["O", 0.9103, 0.9201, 0.254], ["Zr", 0.9045, 0.9725, 0.6714], ["Zr", 0.0895, 0.3032, 0.2748], ["O", 0.3804, 0.0656, 0.8023], ["O", 0.6647, 0.7414, 0.8898], ["Ga", 0.6687, 0.6449, 0.0297], ["O", 0.0339, 0.0906, 0.6798], ["Zr", 0.6432, 0.1471, 0.169], ["Zr", 0.3379, 0.253, 0.0843], ["O", 0.0596, 0.7019, 0.3018], ["Ga", 0.1193, 0.0814, 0.5263], ["Zr", 0.2583, 0.3904, 0.8177], ["Zr", 0.7258, 0.8661, 0.2108], ["O", 0.4056, 0.7797, 0.8567], ["O", 0.7337, 0.4928, 0.3524], ["O", 0.0967, 0.7522, 0.8195], ["O", 0.8443, 0.2023, 0.2256], ["Zr", 0.565, 0.3831, 0.9913], ["O", 0.2905, 0.6888, 0.3695], ["O", 0.9387, 0.3966, 0.3539], ["Zr", 0.5629, 0.2515, 0.4506], ["O", 0.7779, 0.077, 0.769], ["O", 0.8243, 0.0263, 0.513], ["O", 0.7529, 0.5013, 0.0242], ["O", 0.6382, 0.3418, 0.8236], ["Ga", 0.8378, 0.7092, 0.6716], ["O", 0.8007, 0.6048, 0.5447], ["O", 0.5982, 0.9494, 0.0904], ["O", 0.513, 0.204, 0.0491], ["O", 0.5768, 0.8302, 0.3736], ["O", 0.235, 0.9467, 0.9163], ["O", 0.435, 0.2341, 0.5989], ["O", 0.658, 0.29, 0.296], ["Zr", 0.3366, 0.0559, 0.3096], ["O", 0.8734, 0.4073, 0.6923], ["O", 0.4, 0.3612, 0.92], ["O", 0.8859, 0.8812, 0.833], ["O", 0.8794, 0.2832, 0.8821], ["O", 0.8147, 0.8237, 0.0488], ["O", 0.2224, 0.22, 0.9449]]}, "run_times": ["r²SCAN and HSE06 on the channel's crystal in our DFT code (8 atoms): 26 s on 16 vCPUs (Intel Xeon).", "melt, quench and vibrations of the glass with PET-MAD, 6 runs (103 atoms): 2,707 to 3,228 s each on 4 vCPUs (AMD EPYC).", "r²SCAN relaxation of the glass in our DFT code, 6 runs (103 atoms): 132 to 308 s each on 16 vCPUs (AMD EPYC).", "levels of the glass in our DFT code, once with HSE06 and twice with dielectric-dependent PBE0, 6 runs (103 atoms): 269 to 403 s each on 16 vCPUs (AMD EPYC, Intel Xeon).", "melt and quench of the insulator on the channel with PET-MAD, 10 runs (216 atoms): 821 to 1,651 s each on 16 vCPUs (AMD EPYC).", "r²SCAN relaxation of the stack in our DFT code, 10 runs (216 atoms): 132 to 381 s each on 16 vCPUs (AMD EPYC, Intel Xeon)."]}